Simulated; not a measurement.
{"material": "amorphous Ge₄₉Te₂₈Se₂₃", "nominal_atomic_percent": {"Ge": 49.0, "Se": 23.0, "Te": 28.0}, "how_its_cells_were_made": "A learned potential (a NEP) cooled 6 melts of about 100 atoms (starting temperature 1200 K) at 0.7 to 2.1 K/ps, under 0.3 GPa, and another, PET-MAD, annealed them. VASP, in r²SCAN+rVV10 without spin, then relaxed each glass's atoms and volume at 0 K. The melts were cooled under a load, which was chosen to bring six trial glasses near their measured densities. So fast a quench leaves more disorder than a real glass has, and the composition may really crystallise or unmix.", "cell": "Number 3 of 6. One cell's values scatter about the glass's.", "atoms_in_the_cell": {"Ge": 49, "Se": 23, "Te": 28}, "structure": {"method": "A learned potential's quench, last relaxed in r²SCAN+rVV10 by our DFT code.", "cubic_cell_side_angstrom": 14.206, "positions_angstrom": {"Ge": [[7.9, 9.77, 11.77], [13.66, 11.27, 4.69], [11.25, 6.85, 7.24], [4.49, 14.19, 10.69], [1.49, 12.9, 4.54], [8.32, 4.35, 7.74], [2.48, 7.0, 12.42], [2.64, 10.8, 0.61], [11.83, 2.18, 11.15], [13.36, 5.08, 8.97], [9.15, 7.91, 0.55], [3.46, 3.67, 2.04], [1.17, 0.05, 0.46], [11.83, 3.6, 7.74], [1.49, 10.98, 11.36], [3.41, 7.26, 2.59], [2.53, 7.99, 7.52], [5.08, 11.4, 6.37], [10.77, 4.72, 5.67], [9.9, 11.31, 13.43], [6.97, 2.76, 4.89], [4.96, 10.88, 3.81], [8.57, 12.34, 8.98], [11.13, 3.73, 13.06], [5.47, 6.18, 3.91], [12.45, 6.24, 2.11], [12.27, 12.52, 13.82], [13.2, 7.48, 5.54], [5.24, 2.73, 8.5], [8.2, 13.3, 4.27], [7.72, 1.94, 10.98], [0.82, 12.77, 7.17], [13.51, 1.81, 7.31], [4.87, 2.74, 6.06], [1.29, 9.74, 8.92], [12.47, 0.84, 5.27], [1.1, 5.03, 7.47], [6.04, 8.29, 8.83], [4.29, 3.69, 12.19], [1.05, 5.17, 13.92], [4.04, 7.3, 0.21], [10.59, 9.43, 2.95], [11.28, 13.91, 10.6], [12.09, 13.88, 2.09], [7.42, 9.65, 1.2], [10.67, 2.38, 4.55], [9.01, 6.23, 12.95], [5.8, 14.08, 3.82], [8.5, 8.59, 7.97]], "Se": [[1.63, 5.58, 2.21], [3.8, 4.54, 4.93], [10.14, 8.75, 6.2], [6.35, 2.0, 2.71], [2.63, 11.8, 8.43], [11.23, 5.92, 12.11], [6.77, 9.23, 3.42], [12.92, 5.21, 4.35], [8.4, 11.81, 1.11], [9.32, 6.4, 8.8], [11.13, 9.26, 0.37], [6.6, 0.78, 8.93], [1.37, 6.75, 5.7], [2.39, 3.09, 13.77], [6.37, 4.66, 9.25], [2.98, 5.89, 8.66], [13.15, 0.64, 13.69], [7.68, 4.98, 5.16], [10.28, 2.95, 9.44], [10.7, 13.49, 8.33], [4.85, 12.64, 2.14], [1.21, 2.94, 6.33], [0.13, 0.2, 8.81]], "Te": [[14.08, 3.57, 10.98], [8.65, 3.88, 13.98], [5.3, 9.57, 13.88], [7.09, 7.13, 11.51], [7.86, 11.52, 6.31], [2.58, 9.71, 3.35], [11.37, 12.68, 4.64], [0.11, 0.87, 3.43], [2.69, 13.04, 12.69], [3.68, 9.07, 10.64], [12.94, 7.59, 9.36], [13.32, 9.03, 3.26], [5.96, 10.84, 10.03], [5.6, 5.23, 1.07], [10.3, 1.69, 2.08], [8.76, 1.18, 6.01], [12.98, 3.83, 0.78], [9.8, 6.7, 2.78], [5.68, 1.35, 12.79], [3.12, 2.35, 9.97], [9.84, 9.97, 9.82], [8.99, 13.85, 11.94], [4.89, 8.54, 6.36], [12.82, 11.82, 11.25], [1.0, 9.0, 13.46], [13.36, 10.62, 7.27], [3.84, 0.4, 5.63], [0.1, 11.82, 1.27]]}}, "density": {"method": "The volume that VASP's r²SCAN+rVV10 gave after the learned potential's quench.", "known_error": "It was about 4% under the measured density in 32 chalcogenide glasses and films.", "g_per_cm3": 5.18}, "thermal_conductivity": {"method": "Calculated by the harmonic theory of Allen and Feldman, in r²SCAN+rVV10 without spin, by our plane-wave PAW DFT code. That relaxed the cell's atoms again at its volume, to 0.003 eV/Å, and found its force constants by perturbation theory, at 300 eV and Γ. They were interpolated to 4×4×4 wavevectors. The long-ranged forces of the Born charges are left out in this cell, where the filled and empty levels at that k-point, which may be a defect's, lie within 0.5 eV, and the levels there are smeared by 0.05 eV. A mode's diffusivity sums its couplings to the others by the heat flux, and we gave that sum's delta function a Gaussian's standard deviation of 0.36 meV, which is four spacings of the lower half of the modes. The modes have Bose–Einstein statistics, and the structure is frozen at every temperature. Anharmonicity, the long free paths of sound waves, any electrons' heat and a film's interfaces are left out.", "known_error": "It usually reads low, and it failed its check on changes. For about 35 chalcogenide glasses and films at room temperature, it gave a median of about 0.75 of the measured value, and 0.6 to 1.15 for eight in ten. Most bulk selenides read about 0.7, as did Ge₂Sb₂Te₅, the best-measured film, while one laboratory's films and two Te-rich glasses mostly read high. It followed the changes among bulk Ge–Ga–Se glasses, but among like tellurides it did worse than assuming none. Other temperatures are unchecked, and many such glasses soften or crystallise below 600 K.", "at_300_k_w_per_m_k": 0.189, "along_x_y_and_z_at_300_k_w_per_m_k": [0.197, 0.19, 0.179], "by_temperature_w_per_m_k": {"100 K": 0.172, "150 K": 0.182, "200 K": 0.186, "250 K": 0.188, "300 K": 0.189, "400 K": 0.19, "500 K": 0.191, "600 K": 0.191}}, "notes_on_the_results": {"remarks": ["1 of the 6 melts showed Bragg peaks at first, and ended amorphous only when cooled again, faster."]}, "run_times": ["r²SCAN+rVV10 relaxation, perturbation theory and Allen–Feldman sums in our DFT code (100 atoms): 1,174 s on 16 vCPUs (AMD EPYC)."]}